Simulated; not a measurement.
{"formula": "Pt2Cu3Zn6", "space_group": "P1", "property": "plasma frequency and Fermi velocity", "method": {"name": "r²SCAN", "program": "The DFT code and BoltzTraP2 26.3.1", "known_error": "In our tests on 28 metals, its plasma frequencies missed the measured ones by 13% in the median and were mostly too high, most of all in the magnets Fe and FeSn, at 1.7 and 2.6 times the measured."}, "notes": ["BoltzTraP2 interpolated the bands from 6062 irreducible k-points. The sums over the Fermi surface are at 300 K, without spin–orbit coupling. The plasma frequency is Drude's, unscreened. All electrons are taken to have one mean free path λ, which isn't calculated. Correlations that make electrons heavier are left out."], "structure": {"cell": {"a": 4.561, "b": 6.02, "c": 5.981, "alpha": 108.01, "beta": 104.77, "gamma": 97.86}, "sites": [["Pt", "1a", 0, 0, 0], ["Pt", "1a", 0.0821, 0.7956, 0.3674], ["Cu", "1a", 0.6256, 0.6987, 0.5514], ["Cu", "1a", 0.7021, 0.523, 0.8999], ["Cu", "1a", 0.8996, 0.1734, 0.6365], ["Zn", "1a", 0.1601, 0.6225, 0.7264], ["Zn", "1a", 0.255, 0.4451, 0.0844], ["Zn", "1a", 0.3556, 0.2558, 0.4614], ["Zn", "1a", 0.4507, 0.0713, 0.8088], ["Zn", "1a", 0.5484, 0.8871, 0.1902], ["Zn", "1a", 0.8014, 0.3492, 0.2723]], "relaxed_in": "r²SCAN", "starting_structure": "a calculated one from the Alexandria database"}, "values": {"plasma_frequency_eV": 6.45, "rms_fermi_velocity_1e5_m_per_s": 9.3, "resistivity_times_mean_free_path_1e-16_ohm_m2": 11.5, "lowest_plasma_frequency_eV": 5.89, "highest_plasma_frequency_eV": 7.06, "resistivity_times_mean_free_path_along_best_axis_1e-16_ohm_m2": 9.67, "resistivity_times_mean_free_path_along_worst_axis_1e-16_ohm_m2": 13.7}, "ground_state": {"method": "r²SCAN", "program": "dft", "energy_above_hull_meV_per_atom": 58, "magnetic_order": "none"}, "notes_on_the_results": {"notes": ["The plasma frequency is 7.06 eV at 14° from a, 6.35 at 10° from the normal to the ac plane and 5.89 at 17° from [101], with a root mean square of 6.45. On their own k-mesh, these sums have 0.25 states per eV and atom at the Fermi level.", "The resistivity times λ is 9.67 × 10⁻¹⁶ Ω m² at 12° from a, 11.7 at 15° from the normal to the ac plane and 13.7 at 21° from [101], with a harmonic mean of 11.5."]}, "run_times": {"this_property": ["r²SCAN single point with band energies, 12 runs (11 atoms, 336 k-points): from 25 s (bands at 246 k-points) to 2.8 min (bands at 1,213 k-points) on 16 vCPUs, summing to 16 min.", "BoltzTraP2, band interpolation and Boltzmann transport, 3 runs (11 atoms, 6 bands): from 13 s (246 irreducible k-points) to 23 s (1,951 irreducible k-points) on 4 vCPUs (Intel Xeon), summing to 51 s.", "BoltzTraP2, band interpolation and Boltzmann transport (11 atoms, 6 bands, 6,062 irreducible k-points): 94 s on 32 vCPUs (Intel Xeon).", "Together these used 5.1 vCPU-hours."]}}